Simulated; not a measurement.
{"formula": "Ga2Te2Se", "space_group": "Cc", "property": "lattice thermal conductivity", "of": {"temperature_K": 300}, "method": {"name": "the phonons' Boltzmann equation with three-phonon, four-phonon and isotope scattering, and wave-like tunnelling between branches, on forces from r²SCAN+rVV10", "program": "The DFT code, phono3py 4.13 and FourPhonon 1.3, with our own scripts for the force constants", "known_error": "In our test of r²SCAN near 300 K on 44 crystals that are bonded in three dimensions, it lay typically 13% above single crystals' measured values and 50% above polycrystals', and one in ten was off by a factor of 2."}, "notes": ["Te and Se are ordered here on sites with like surroundings, over which a real sample may mix them at random. The conductivity is the ordered model's. Scattering by disorder is left out, so the disordered alloy's may be several times lower, above all where it mixes unlike masses.", "The conductivity is a mean over directions, for the perfect lattice as it is at 0 K, whether or not that survives to this temperature.", "The force constants were fitted to the forces in 142 randomly displaced supercells, with Born charges found by perturbation theory with r²SCAN.", "The strongest bonds set the cubic forces' share, which says little of a loosely held atom.", "The carriers' medians are weighted by the heat that each mode carries, and that of the free path needn't be the product of the other two. These medians follow whichever modes still carry the heat, so more scattering can raise them.", "Branches are counted from the lowest at each wavevector.", "The phonons' mesh has 990 wavevectors, and a listed mode's share of the heat is that of all its equivalent wavevectors together. The modes nearest Γ also stand for the longer waves that the mesh misses, so their shares, and those of the lowest frequencies, depend on the mesh. The four-phonon rates are sampled at random, so the lifetime and share of a mode that is scattered mostly that way can be far off.", "Tunnelling between branches is in the conductivity, and is left out of the shares of the heat and of the medians.", "An element's sites are numbered in the order in which the structure lists them.", "Wavevectors q are in the reciprocal axes of the conventional cell.", "The values leave out spin–orbit coupling.", "The remaining notes are on the crystal's structure and ground state.", "Without spin–orbit coupling, a narrow gap in r²SCAN+rVV10 of a compound of Sb, Te, Hg or Tl can be too wide as well as too narrow."], "values": {"conductivity_W_per_m_K": 2.3, "conductivity_by_axis_W_per_m_K": {"a": 2.0, "b": 1.7, "c": 2.9}, "principal_conductivities_W_per_m_K": [1.7, 2.0, 3.1], "isotopically_pure_conductivity_W_per_m_K": 2.3, "conductivity_in_100_nm_grains_W_per_m_K": 1.4, "conductivity_by_axis_within_one_100_nm_grain_W_per_m_K": {"a": 1.3, "b": 1.1, "c": 1.9}, "frequency_below_which_heat_is_carried_in_100_nm_grains_cm-1": {"50%": 37, "90%": 84}, "percent_of_heat_by_the_lowest_three_branches_in_100_nm_grains": 59, "lattice_thermal_diffusivity_mm2_per_s": 1.7, "isochoric_heat_capacity_MJ_per_m3_K": 1.35, "heat_carriers": {"median_free_path_nm": 50, "median_speed_km_per_s": 1.6, "median_lifetime_ps": 29, "percent_of_heat_capacity_that_carries_half_the_heat": 0.89}, "frequency_below_which_heat_is_carried_cm-1": {"50%": 27, "90%": 73}, "percent_of_heat_by_frequency_cm-1": {"0 to 10": 4, "10 to 20": 25, "20 to 30": 26, "30 to 40": 14, "40 to 50": 6, "50 to 60": 5, "60 to 70": 8, "70 to 80": 5, "80 to 90": 2, "90 to 100": 1, "over 100": 5}, "percent_of_heat_by_branch": {"1": 26, "2": 26, "3": 21, "4": 2, "5": 2, "6": 3, "7 to 30": 20}, "modes_that_carry_the_most_heat": [{"branch": 3, "at": "q = (0, 1/11, 1/9)", "equivalent_wavevectors": 4, "frequency_cm-1": 25, "speed_km_per_s": 3.6, "lifetime_ps": 47, "percent_of_heat": 2.4}, {"branch": 1, "at": "q = (0, 0, 1/9)", "equivalent_wavevectors": 2, "frequency_cm-1": 10, "speed_km_per_s": 1.8, "lifetime_ps": 250, "percent_of_heat": 2.0}, {"branch": 3, "at": "q = (1/5, 1/11, −1/9)", "equivalent_wavevectors": 4, "frequency_cm-1": 21, "speed_km_per_s": 2.9, "lifetime_ps": 55, "percent_of_heat": 1.9}, {"branch": 1, "at": "q = (0, 1/11, 0)", "equivalent_wavevectors": 2, "frequency_cm-1": 6, "speed_km_per_s": 1.5, "lifetime_ps": 450, "percent_of_heat": 1.9}, {"branch": 3, "at": "q = (1/5, 0, −1/9)", "equivalent_wavevectors": 2, "frequency_cm-1": 18, "speed_km_per_s": 3.0, "lifetime_ps": 79, "percent_of_heat": 1.9}, {"branch": 2, "at": "q = (0, 0, 1/9)", "equivalent_wavevectors": 2, "frequency_cm-1": 11, "speed_km_per_s": 1.9, "lifetime_ps": 190, "percent_of_heat": 1.6}, {"branch": 3, "at": "q = (0, 0, 1/9)", "equivalent_wavevectors": 2, "frequency_cm-1": 23, "speed_km_per_s": 3.8, "lifetime_ps": 42, "percent_of_heat": 1.6}, {"branch": 3, "at": "q = (1/5, 0, 0)", "equivalent_wavevectors": 2, "frequency_cm-1": 21, "speed_km_per_s": 3.2, "lifetime_ps": 54, "percent_of_heat": 1.4}], "heat_capacity_weighted_anharmonic_linewidth_percent_of_frequency": 1.2, "cubic_forces_at_classical_thermal_displacements_percent_of_harmonic": 18, "four_phonon_percent_of_heat_carrying_phonons_scattering": 17, "tunnelling_percent_of_conductivity": 3}, "structure": {"cell": {"a": 12.217, "b": 7.265, "c": 7.649, "beta": 120.12}, "sites": [["Ga", "4a", 0, 0.0576, 0], ["Ga", "4a", 0.1741, 0.4068, 0.5036], ["Te", "4a", 0.0266, 0.4117, 0.1082], ["Te", "4a", 0.2167, 0.0955, 0.6778], ["Se", "4a", 0.3695, 0.4128, 0.1265]], "relaxed_in": "r²SCAN+rVV10", "starting_structure": "a calculated one from the Open Quantum Materials Database"}, "ground_state": {"method": "r²SCAN+rVV10", "program": "dft", "energy_above_hull_meV_per_atom": 30, "magnetic_order": "none"}, "notes_on_the_results": {"notes": ["The direction of the lowest principal value lies along b.", "The conductivity would be 23% higher without four-phonon scattering, and 1% lower in the relaxation-time approximation.", "Our own correction for the longest sound waves, which phono3py's mesh samples poorly, gives 12% of the conductivity.", "The grains' walls are taken to scatter every phonon. The conductivity in grains includes 0.06 W/(m K) of tunnelling, which was calculated again with the walls' scattering added to the modes' widths. The values by axis within one grain include tunnelling.", "By the fitted force constants, the lowest optical mode at Γ is 42 cm⁻¹, with 87% of its kinetic energy on Te (68% on Te2 and 18% on Te1) and 12% on Ga; and the lowest mode of the waves that double the cell, at the zone-boundary point q = (1, 0, 0), is 31 cm⁻¹, with 85% of its kinetic energy on Te (74% on Te2 and 11% on Te1). Under 40 cm⁻¹ the fit can be off by tens of cm⁻¹, and can hide a weak instability. A mode can be low because its atoms are heavy, so these shares needn't show which atom is held most loosely.", "A separate calculation of its harmonic spectrum, by frozen waves, found no imaginary mode at its own wavevectors.", "The remaining notes are on the crystal's structure and ground state.", "Another structure of this formula, one from OQMD in space group Cc too but with its atoms arranged differently, lies 15 meV per atom below the crystal."]}, "run_times": {"this_property": ["Drawing of randomly displaced supercells: 2 s on 4 vCPUs (AMD EPYC).", "r²SCAN+rVV10 single point, 138 runs: from 5 s (30 atoms, 2×2×2 k-mesh) to 67 s (40 atoms, 12 k-points) on 16 vCPUs, summing to 38 min.", "r²SCAN+rVV10 single point, 8 runs (30 atoms, 6 k-points): 19 to 35 s each on 4 vCPUs (Intel Xeon), summing to 3.4 min.", "r²SCAN DFPT permittivity and Born charges with their ground state (10 atoms, 84 k-points, 288-point k-mesh for the density and further k-points of its own for the field's response): 3.4 min on 16 vCPUs (AMD EPYC).", "phono3py and FourPhonon, phonon Boltzmann transport with three-phonon scattering and randomly sampled four-phonon processes, after a fit of force constants to given forces (10 atoms, 990 three-phonon q-points): 5.3 min on 16 vCPUs (AMD EPYC).", "Together these used 13 vCPU-hours."]}}